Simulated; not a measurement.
{"formula": "SrCaGe", "space_group": "Pnma", "property": "Seebeck coefficient against doping and temperature", "of": {"carriers": "holes"}, "method": {"name": "Boltzmann equation at a constant relaxation time, on HSE06's bands with spin–orbit coupling, as our own script fitted them to its levels and r²SCAN's", "program": "The DFT code and BoltzTraP2 26.3.1", "known_error": "In our tests on 16 doped crystals with gaps under 1 eV in r²SCAN, it missed 66 measured coefficients by 20 μV/K in the median, and nine in ten by under 70."}, "notes": ["BoltzTraP2 interpolated the bands from 268 k-points that symmetry leaves distinct, and misses further points near the edges by about 5 meV.", "Each mass is that of one parabolic band with as many holes and the same conductivity or Seebeck coefficient. Those are of the holes alone, and count the undoped crystal's own among them.", "While one sign of carrier conducts, the coefficient depends on how the relaxation time changes with energy, and not on its length. The second set of values has scattering in proportion to the density of states, which in doped crystals missed measurements by more, nearly always falling short, and sometimes had the wrong sign.", "The highest power factor is sought among the dopings of 10¹⁷ to 10²¹ per cm³ that give the coefficient the carriers' own sign, and leave the Fermi level within 0.5 eV of the gap.", "Doping only moves the Fermi level in the static crystal's bands, which is crude at 10²¹ per cm³. Phonon drag and polarons are left out, and whether the crystal can be so doped or so heated isn't calculated."], "caution": "Some of these results are doubtful; see the notes after them.", "values": {"net_doping_per_cm3": [1e+18, 1e+19, 1e+20, 1e+21], "seebeck_coefficient_microvolt_per_K": {"300 K": [500, 303, 122, 38], "600 K": [596, 399, 210, 82], "900 K": [272, 467, 281, 126]}, "seebeck_coefficient_with_scattering_by_density_of_states_microvolt_per_K": {"300 K": [449, 253, 69, -28], "600 K": [528, 334, 140, -13], "900 K": [-262, 358, 199, 25]}, "seebeck_coefficient_by_axis_microvolt_per_K": {"a": {"300 K": [493, 296, 112, 17], "600 K": [577, 380, 188, 47], "900 K": [519, 441, 249, 83]}, "b": {"300 K": [531, 335, 159, 56], "600 K": [646, 450, 261, 118], "900 K": [68, 512, 334, 167]}, "c": {"300 K": [500, 303, 114, 102], "600 K": [617, 423, 240, 144], "900 K": [-159, 498, 337, 188]}}, "conductivity_over_relaxation_time_1e18_per_ohm_m_s": {"300 K": [0.067, 0.66, 5.6, 21], "600 K": [0.042, 0.42, 3.7, 19], "900 K": [0.043, 0.26, 2.5, 16]}, "conductivity_over_relaxation_time_by_axis_1e18_per_ohm_m_s": {"a": {"300 K": [0.16, 1.6, 13, 34], "600 K": [0.091, 0.89, 7.7, 30], "900 K": [0.063, 0.5, 4.5, 24]}, "b": {"300 K": [0.036, 0.36, 3.6, 27], "600 K": [0.032, 0.32, 3.1, 24], "900 K": [0.054, 0.26, 2.5, 21]}, "c": {"300 K": [0.0072, 0.072, 0.61, 3.1], "600 K": [0.0048, 0.047, 0.43, 3.1], "900 K": [0.011, 0.036, 0.34, 2.8]}}, "undoped_seebeck_coefficient_microvolt_per_K": {"600 K": -277, "900 K": -270}, "undoped_seebeck_coefficient_with_scattering_by_density_of_states_microvolt_per_K": {"600 K": -666, "900 K": -464}, "undoped_seebeck_coefficient_by_axis_microvolt_per_K": {"a": {"600 K": 452, "900 K": 179}, "b": {"600 K": -584, "900 K": -409}, "c": {"600 K": -679, "900 K": -518}}, "undoped_conductivity_over_relaxation_time_1e18_per_ohm_m_s": {"600 K": 0.0015, "900 K": 0.044}, "undoped_conductivity_over_relaxation_time_by_axis_1e18_per_ohm_m_s": {"a": {"600 K": 0.0014, "900 K": 0.035}, "b": {"600 K": 0.0026, "900 K": 0.079}, "c": {"600 K": 0.00057, "900 K": 0.019}}, "undoped_carriers_of_each_sign_per_cm3": {"600 K": 1.1e+16, "900 K": 4.2e+17}, "fermi_level_below_the_valence_band_top_eV": {"300 K": [-0.09, -0.03, 0.05, 0.2], "600 K": [-0.25, -0.13, 0.0, 0.18], "900 K": [-0.43, -0.27, -0.08, 0.13]}, "conductivity_mass_in_electron_masses": {"300 K": [0.42, 0.42, 0.5, 1.3], "600 K": [0.67, 0.67, 0.75, 1.5], "900 K": [1.1, 1.1, 1.1, 1.8]}, "seebeck_mass_in_electron_masses": {"300 K": [1.1, 1.0, 0.99, 1.3], "600 K": [1.1, 1.1, 1.1, 1.4], "900 K": [1.3, 1.3, 1.4, 1.6]}, "highest_power_factor_over_relaxation_time_1e10_W_per_m_K2_s": {"300 K": 9.1, "600 K": 17, "900 K": 26}, "doping_at_that_power_factor_per_cm3": {"300 K": 5e+19, "600 K": 2e+20, "900 K": 5e+20}, "seebeck_coefficient_at_that_power_factor_microvolt_per_K": {"300 K": 169, "600 K": 171, "900 K": 164}, "gap_of_these_bands_eV": 0.86}, "structure": {"cell": {"a": 8.123, "b": 4.95, "c": 9.11}, "sites": [["Sr", "4c", 0.0216, 0.25, 0.1789], ["Ca", "4c", 0.1474, 0.25, 0.5748], ["Ge", "4c", 0.2681, 0.25, 0.8953]], "relaxed_in": "r²SCAN", "starting_structure": "a measured one from the Crystallography Open Database"}, "ground_state": {"method": "r²SCAN", "program": "dft", "energy_above_hull_meV_per_atom": 0, "magnetic_order": "none"}, "notes_on_the_results": {"notes": ["The bands are r²SCAN's, corrected by a fit to HSE06's own levels at 50 k-points. Near the edges the fit misses a point that is left out of it by about 19 meV, on average.", "The bands have a gap of 0.86 eV, against a gap of 0.73 eV in r²SCAN with spin–orbit coupling. HSE06 was made self-consistent on a thin k-mesh, which can widen a narrow gap by about 0.05 eV.", "Within 0.3 eV of their top, the valence bands have maxima at Γ (one valley), at a point near k = (0, 0.11, 0.5) (2 valleys, 0.18 eV lower) and at a point near k = (0.08, 0, 0.44) (2 valleys, 0.25 eV lower). Here k is in the reciprocal axes of the conventional cell. Near the valence band's top the fit misses one of HSE06's own levels by 53 meV, so a valley there may be only the fit's, and the holes' masses and coefficients may be well off. Valleys with a barrier of under 15 meV between them count as one.", "The undoped crystal's own electrons and holes change the coefficient by 10 μV/K or more up to 10¹⁸ per cm³ at 900 K, and the second set's often at heavier doping and lower temperature too. Those values hang on the gap, and on giving electrons and holes the same relaxation time.", "The undoped values hang on the gap, and the coefficient above all on the assumption that electrons and holes have the same relaxation time. At 600 K they hold only for a perfect crystal, since a real one's defects can outnumber so few carriers. At 300 K the gap is too wide for the sums to give them.", "The values without an axis are for grains of all orientations side by side. It can conduct under 5% as well along c as it does at best, so the coefficient there is of little use, and a few carriers of the other sign can set it.", "The remaining notes are on the crystal's structure and ground state.", "At its size, the gap in r²SCAN is typically 20 to 40% too narrow, by our tests, and can be under half the real one."]}, "run_times": {"this_property": ["r²SCAN+SOC single point with band energies, 9 runs (12 atoms, 54 k-points): from 13 s (bands at 8 k-points) to 50 s (bands at 91 k-points) on 16 vCPUs (AMD EPYC), summing to 4.1 min.", "Gaussian-process model of a hybrid's correction to the bands, 4 runs: 2 s each on 4 vCPUs (AMD EPYC), summing to 8 s.", "HSE06+SOC single point with band energies, 3 runs (12 atoms, 12 k-points, light settings): from 1.9 min (bands at 12 k-points) to 2.6 min (bands at 18 k-points) on 16 vCPUs (AMD EPYC), summing to 6.5 min.", "BoltzTraP2, band interpolation and Boltzmann transport (12 atoms, 17 bands, 268 irreducible k-points): 11 s on 4 vCPUs (AMD EPYC).", "BoltzTraP2, band interpolation and search for valleys (12 atoms, 17 bands, 268 irreducible k-points): 6 s on 4 vCPUs (AMD EPYC).", "Together these used 2.8 vCPU-hours."]}}